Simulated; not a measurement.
{"formula": "Ca4Rh3C5", "space_group": "C2/m", "property": "orbital make-up of the electronic states", "method": {"name": "r²SCAN, with Löwdin's projections of the states", "program": "our DFT code", "known_error": "In our tests on 61 crystals, our DFT code and VASP agreed within 0.05 eV on a centre and 1 point on a share nine times in ten, but another choice of orbitals often changes a share by 10 to 60% of itself, and typically moves a centre by 0.1 eV, or by 0.3 for an early metal's d and 0.7 for a metal's p."}, "notes": ["Our DFT code projects the states on free atoms' orbitals, made orthogonal by Löwdin's method, and our own script averages over energy, so counts and shares are approximate.", "A shell's centre is the mean energy of the middle 80% of its filled states, over all its element's atoms, and its marks are the means around their 10% and 90% points. Its count includes its share of the bonds, so a formally empty shell has one too.", "Energies are from the Fermi level, and states are counted down to −12 eV, or −17 for C 2p. A shell may have gaps between its marks, so its centre is a mean and needn't be a level. Weight in a distant band can pull a mark far out, and the centre too.", "Densities of states are of both spins, and are converged to about 5%, except beside narrow peaks and in dips. Those at the Fermi level are averaged over about 0.1 eV, so beside a steep edge they take in its tail.", "The rest of the states lies in shells that aren't named, such as most elements' outer s, or in no orbital, as between the atoms. Most metals' empty p shells aren't projected on, so their neighbours' counts and shares take in part of that weight.", "The empty d shell of Ca is projected on for the shares, and not for the counts.", "The d shell of Ca is wide enough to take in part of the neighbours' states, so its weight at the Fermi level can be too high."], "values": {"filled_shells": {"Rh 4d": {"electrons_per_atom": 8.3, "centre_eV": -2.38, "lower_mark_eV": -5.2, "upper_mark_eV": -0.9}, "C 2p": {"electrons_per_atom": 3.4, "centre_eV": -4.61, "lower_mark_eV": -8.9, "upper_mark_eV": -1.8}}, "states_at_the_fermi_level_per_eV_per_atom": 0.29, "mean_states_per_eV_per_atom_in_ranges_from_the_fermi_level": {"−1.5 to 0 eV": 0.48, "−0.3 to 0 eV": 0.3, "0 to 0.3 eV": 0.34, "0 to 1.5 eV": 0.29}, "shares_at_the_fermi_level_percent": {"Rh 4d": 31, "C 2p": 24, "Ca 3d": 21, "the rest": 24}, "states_at_the_fermi_level_per_eV_per_atom_of_its_element": {"Ca 3d": 0.18, "Rh 4d": 0.36, "C 2p": 0.17}}, "structure": {"cell": {"a": 11.435, "b": 3.871, "c": 10.09, "beta": 114.55}, "sites": [["Ca", "4i", 0.1011, 0, 0.3999], ["Ca", "4i", 0.2555, 0, 0.8358], ["Rh", "2a", 0, 0, 0], ["Rh", "4i", 0.4538, 0, 0.1688], ["C", "2b", 0, 0.5, 0], ["C", "4i", 0.3211, 0, 0.3956], ["C", "4i", 0.3887, 0, 0.3211]], "relaxed_in": "r²SCAN", "starting_structure": "a calculated one from the Alexandria database"}, "ground_state": {"method": "r²SCAN", "program": "our DFT code", "energy_above_hull_meV_per_atom": 38, "magnetic_order": "none"}, "notes_on_the_results": {"notes": ["Within 1.5 eV of the Fermi level the density of states, per eV and atom and averaged over about 0.1 eV, is highest (1.06) at −1.40 eV. It stays above half of that from −2.98 to −1.23 eV, which reaches beyond those 1.5 eV. Within 1.5 eV of the Fermi level it is lowest (0.099) at +0.65 eV."]}, "run_times": {"this_property": ["Our DFT code, r²SCAN single point with density of states, 2 runs (12 atoms, 10×10×10 k-mesh, 19×19×19 k-mesh for the density of states): 2.2 to 2.6 min each on 16 vCPUs (AMD EPYC).", "Of these, the runs added for the analysis of the shells (methods run: r²SCAN) used 41 vCPU-minutes.", "Of these, the runs added for the analysis of the Fermi level (methods run: r²SCAN) used 35 vCPU-minutes.", "A calculation may also rest on runs that weren't added for it."]}}